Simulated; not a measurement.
{"formula": "Mn2Ti3W(PO4)6", "space_group": "R3", "property": "orbital make-up of the electronic states", "method": {"name": "r²SCAN+U (U = 1.7 eV on Mn, 1.4 eV on Ti and 3 eV on W), with Löwdin's projections of the states", "program": "our DFT code", "known_error": "In our tests on eleven compounds of Cr to Ni, VASP's U, which acts on other orbitals than our DFT code's, gave the d states 1 to 9 points more of the valence edge, in one made the lowest empty state another band's, and moved the d states' centre up by up to 0.4 eV and the anion's p down by up to 0.6 in the five where those were compared, while another choice of orbitals often changes a share by 10 to 60% of itself."}, "notes": ["Our DFT code projects the states on free atoms' orbitals, made orthogonal by Löwdin's method, and our own script averages over energy, so counts and shares are approximate.", "A shell's centre is the mean energy of the middle 80% of its filled states, over all its element's atoms, and its marks are the means around their 10% and 90% points. Its count includes its share of the bonds, so a formally empty shell has one too.", "What a shell has below the lowest energy that is counted, as in the 2s bands of N, O and F, is left out, so its count can be short.", "Energies are from the valence-band top, and states are counted down to −12 eV. A shell may have gaps between its marks, so its centre is a mean and needn't be a level. Weight in a distant band can pull a mark far out, and the centre too.", "The U lowers the filled states of the shell that it acts on and raises the empty ones, so these figures depend on its size.", "The shares of the highest filled and the lowest empty state are means over any states that are degenerate with them. Those within 0.3 eV can differ, since a flatter band nearby can outweigh that state.", "The rest of the states lies in shells that aren't named, such as most elements' outer s, or in no orbital, as between the atoms. Most metals' empty p shells aren't projected on, so their neighbours' counts and shares take in part of that weight.", "These states are calculated without spin–orbit coupling, which would split W 5d.", "The remaining notes are on the crystal's structure and ground state.", "The gap in r²SCAN+U may be too narrow, but a U on Mo or W can also open a gap in a crystal that is really a metal.", "The magnetic orders were compared without spin–orbit coupling, which is strong on W, and can change which is lowest.", "r²SCAN+U can choose the wrong magnetic order, or give one to a crystal that really has none."], "caution": "The crystal's structure or ground state is in some doubt; see the notes after the results.", "structure": {"cell": {"a": 8.655, "c": 21.036}, "sites": [["Mn", "3a", 0, 0, 0.0006], ["Mn", "3a", 0, 0, 0.4969], ["Ti", "3a", 0, 0, 0.1407], ["Ti", "3a", 0, 0, 0.3503], ["Ti", "3a", 0, 0, 0.645], ["W", "3a", 0, 0, 0.8589], ["P", "9b", 0.0071, 0.2964, 0.2473], ["P", "9b", 0.0397, 0.6707, 0.4149], ["O", "9b", 0.0026, 0.2032, 0.186], ["O", "9b", 0.0224, 0.1959, 0.305], ["O", "9b", 0.0072, 0.8314, 0.4151], ["O", "9b", 0.0245, 0.1959, 0.9257], ["O", "9b", 0.1349, 0.6828, 0.476], ["O", "9b", 0.1519, 0.6763, 0.3568], ["O", "9b", 0.1672, 0.6921, 0.741], ["O", "9b", 0.1708, 0.4872, 0.2443]], "relaxed_in": "r²SCAN+U (U = 1.7 eV on Mn, 1.4 eV on Ti and 3 eV on W)", "starting_structure": "a calculated one from the Materials Project"}, "values": {"filled_shells": {"Mn 3d": {"electrons_per_atom": 5.1, "centre_eV": -4.01, "lower_mark_eV": -6.3, "upper_mark_eV": -2.3}, "Ti 3d": {"electrons_per_atom": 1.9, "centre_eV": -5.52, "lower_mark_eV": -9.3, "upper_mark_eV": -0.4}, "W 5d": {"electrons_per_atom": 3.9, "centre_eV": -2.99, "lower_mark_eV": -8.3, "upper_mark_eV": -0.3}, "P 3p": {"electrons_per_atom": 1.0, "centre_eV": -7.62, "lower_mark_eV": -8.8, "upper_mark_eV": -4.7}, "O 2p": {"electrons_per_atom": 5.0, "centre_eV": -5.39, "lower_mark_eV": -8.9, "upper_mark_eV": -3.0}}, "shares_within_0.3_eV_of_the_valence_band_top_percent": {"W 5d": 41, "Ti 3d": 32, "O 2p": 22, "P 3p": 2, "the rest": 3}, "shares_within_0.3_eV_of_the_conduction_band_bottom_percent": {"Ti 3d": 81, "O 2p": 13, "P 3p": 2, "the rest": 4}, "shares_of_the_highest_filled_state_percent": {"Ti 3d": 81, "O 2p": 11, "W 5d": 2, "P 3p": 1, "Mn 3d": 1, "the rest": 4}, "shares_of_the_lowest_empty_state_percent": {"Ti 3d": 82, "O 2p": 12, "W 5d": 1, "the rest": 5}, "other_spins_edge_below_the_valence_band_top_eV": 1.99, "other_spins_edge_above_the_conduction_band_bottom_eV": 0.07, "top_and_bottom_have_opposite_spins": false}, "ground_state": {"method": "r²SCAN+U", "program": "our DFT code", "energy_above_hull_meV_per_atom": 15, "magnetic_order": "ferrimagnetic", "kind_of_order_is_decided_in_this_method": false}, "notes_on_the_results": {"notes": ["The remaining notes are on the crystal's structure and ground state.", "The lowest calculated mixture of competing phases rests on the fitted energy of W, with which that metal's compounds are usually off by 0.1 eV for each of its atoms, and seldom by over 0.3. Alloys and other metal-rich compounds of W are left out in r²SCAN+U, and one of them might lower the mixture.", "The magnetic order is undecided, since the lowest states are too close to rank with confidence.", "The electrons with a U may settle in several states, and this is the lowest that a search found in this cell."]}, "run_times": {"this_property": ["Our DFT code, r²SCAN+U single point with density of states (36 atoms, 4×4×4 k-mesh, 8×8×8 k-mesh for the density of states, spin-polarised): 4.1 min on 16 vCPUs (AMD EPYC)."]}}